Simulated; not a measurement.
{"formula": "AgNiPdO4", "space_group": "Imma", "property": "magnetic moments under pressure", "method": {"name": "r²SCAN+U (U = 2.4 eV on Ni), from cells of slightly less and more volume with the shape and atoms relaxed, at 0 K", "program": "dft", "known_error": "In our tests of r²SCAN on three strongly magnetic metals, the net moment's fall with pressure was within 12% of the measured one in two of them, but three times too small in YFe₂, and in 29 crystals whose d ln m/d ln V was 1 or more, another meta-GGA found no magnetic order in half, and typically differed by a factor of two in the rest."}, "notes": ["The remaining notes are on the crystal's structure and ground state.", "r²SCAN+U can choose the wrong magnetic order, or give one to a crystal that really has none."], "caution": "The crystal's structure or ground state is in some doubt; see the notes after the results.", "values": {"log_moment_slope_with_log_volume": 1.5, "hydrostatic_bulk_modulus_GPa": 146}, "structure": {"cell": {"a": 5.882, "b": 6.222, "c": 8.915}, "sites": [["Ag", "4e", 0, 0.25, 0.6503], ["Ni", "4c", 0.25, 0.25, 0.25], ["Pd", "4a", 0, 0, 0], ["O", "8h", 0, 0.0466, 0.2238], ["O", "8i", 0.2193, 0.25, 0.0127]], "relaxed_in": "r²SCAN+U (U = 2.4 eV on Ni)", "starting_structure": "a calculated one from the Alexandria database"}, "ground_state": {"method": "r²SCAN+U", "program": "dft", "energy_above_hull_meV_per_atom": 34, "magnetic_order": "ferromagnetic"}, "notes_on_the_results": {"notes": ["With 2% less and more volume (steps of 0.02 in ln V), and the shape and atoms relaxed, in the same magnetic order, the pressure changes by +3.05 and −2.78 GPa, which is a bulk modulus of 146 GPa. Each 1% of volume changes a by 0.60%, b by 0.16% and c by 0.24%.", "The integral of the spin density's size, which is 0.28 μB per atom, changes by −3.03% when squeezed and by +2.98% when stretched, so d ln m/d ln V is 1.50. The net moment doesn't change.", "The remaining notes are on the crystal's structure and ground state.", "The crystal comes out as a metal with its U, which suits insulators: a U favours moments, and an order of charges or orbitals that would open a gap can be missed."]}, "run_times": {"this_property": ["r²SCAN+U relaxation in a fixed cell, 8 runs (14 atoms, 576 k-points, spin-polarised): from 29 s (2 steps) to 72 s (4 steps) on 16 vCPUs, summing to 6.9 min."]}}